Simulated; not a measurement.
{"formula": "Y6Cu2C", "space_group": "P2_1/c", "property": "relaxed structure and formation energy", "method": {"name": "r²SCAN", "program": "dft", "known_error": "On alloys and other crystals with few anions or none in our tests, it missed measured formation enthalpies by 0.05 eV per atom and volumes by 1.5% on average. Its competing phases and elements may have used any of our builds. Put on one zero, their energies agreed within 0.13 meV per atom in nine of ten, but about one magnetic run in fifty ended in another state."}, "notes": ["The hull is built from a list of measured and predicted phases of these elements, in the same method. Most of those were relaxed by a learned potential and then loosely by DFT, which in a few left the potential's cell as it was.", "In our tests the cohesive energies of 22 transition metals missed by 0.4 eV per atom on average, and a compound carries its elements' errors in proportion.", "The states at the Fermi level are averaged over about 0.1 eV.", "A label such as Y1 counts that element's sites, in the structure's order.", "The formation energy is relative to hcp Y (ferromagnetic in r²SCAN, unlike the real metal; the moments lower that metal by about 40 meV per Y atom), fcc Cu and graphite.", "Our list of phases has no other structure of this formula, so none was compared."], "caution": "Some of these results are doubtful; see the notes after them.", "values": {"formation_energy_eV_per_atom": -0.228, "energy_above_hull_meV_per_atom": 19, "cohesive_energy_eV_per_atom": 4.69, "band_gap_eV": 0.0, "states_at_fermi_level_per_eV_per_atom": 1.05, "unenhanced_sommerfeld_coefficient_mJ_per_K2_per_mol_of_atoms": 2.47, "density_g_per_cm3": 5.03, "volume_Å3_per_atom": 24.66, "magnetic_order": "ferromagnetic", "kind_of_order_is_decided_in_this_method": false, "net_moment_μB_per_formula_unit": 0.87, "dimensions_of_bonding": 3, "is_polar": false, "nearest_neighbours_Å": {"Y–C": 2.45, "Y–Cu": 2.83}, "neighbours": {"Y1": "1 C at 2.46 Å, 2 Cu at 2.83 and 2.93 Å and 8 Y at 3.42 to 3.74 Å", "Y2": "1 C at 2.45 Å, 3 Cu (1 at 2.87, 1 at 3.00 and 1 at 3.53 Å) and 9 Y at 3.46 to 3.74 Å", "Y3": "1 C at 2.45 Å, 3 Cu (1 at 2.85, 1 at 2.99 and 1 at 3.44 Å) and 9 Y at 3.42 to 3.74 Å", "Cu": "8 Y (6 at 2.83 to 3.00 and 2 at 3.44 to 3.53 Å)", "C": "6 Y (4 at 2.45 and 2 at 2.46 Å) [CY₆ octahedron]"}, "lowest_mixture_of_other_formulas": [{"formula": "YCu", "space_group": "Pnma", "share_of_atoms": 0.444, "formation_energy_eV_per_atom": -0.242, "structure_is_from": "the Materials Project"}, {"formula": "Y2C", "space_group": "R-3m", "share_of_atoms": 0.333, "formation_energy_eV_per_atom": -0.418, "structure_is_from": "the Materials Project"}, {"formula": "Y", "share_of_atoms": 0.222}], "energy_above_that_mixture_meV_per_atom": 19}, "structure": {"cell": {"a": 6.541, "b": 6.958, "c": 11.645, "beta": 123.11}, "sites": [["Y", "4e", 0.1186, 0.0301, 0.239], ["Y", "4e", 0.2461, 0.7066, 0.0605], ["Y", "4e", 0.3576, 0.1934, 0.0588], ["Cu", "4e", 0.2903, 0.0762, 0.7524], ["C", "2a", 0, 0, 0]], "relaxed_in": "r²SCAN", "before_relaxation": {"source": "a guess, made by putting other elements into a known structure and scaling its cell", "space_group": "P2_1/c", "cell": {"a": 6.398, "b": 7.035, "c": 11.609, "beta": 123}, "sites": [["Y", "4e", 0.117, 0.0264, 0.2357], ["Y", "4e", 0.224, 0.7016, 0.0523], ["Y", "4e", 0.3653, 0.1762, 0.0549], ["Cu", "4e", 0.3036, 0.0964, 0.7469], ["C", "2a", 0, 0, 0]]}}, "notes_on_the_results": {"notes": ["DFT reaches this structure both by itself and after a learned potential has taken the relaxation's first steps. No distortion of lower symmetry was looked for, except any that an order of spins or orbitals brings, so the crystal may be unstable against one.", "Its moments are too faint for the states to be ranked, so the kind of order isn't decided.", "DFT often gives a metal weak moments that the real one lacks, so this one's may not be real."]}, "run_times": {"relaxation_and_ground_state": ["The learned potential PET-MAD, first guess at the structure, which DFT may not use (18 atoms): 15 s on 4 vCPUs (AMD EPYC).", "r²SCAN single point, 2 runs (18 atoms, 24 k-points, spin-polarised): 46 to 47 s each on 4 vCPUs (AMD EPYC).", "r²SCAN single point, 10 runs (18 atoms): from 6 s (72 k-points, light settings) to 2.6 min (216 k-points, spin-polarised) on 16 vCPUs, summing to 7.9 min.", "r²SCAN relaxation, 2 runs (18 atoms): 19 s (36 k-points, 5 steps) and 51 s (96 k-points, spin-polarised, 6 steps) on 16 vCPUs (AMD EPYC).", "r²SCAN single point with band energies (18 atoms, 216 k-points, bands at 164 k-points, spin-polarised): 2.6 min on 16 vCPUs (Intel Xeon).", "Together these used 3.2 vCPU-hours."]}}